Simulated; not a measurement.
{"formula": "Pd2PtSn4", "space_group": "C2/m", "property": "plasma frequency and Fermi velocity", "method": {"name": "r²SCAN", "program": "The DFT code and BoltzTraP2 26.3.1", "known_error": "In our tests on 28 metals, its plasma frequencies missed the measured ones by 13% in the median and were mostly too high, most of all in the magnets Fe and FeSn, at 1.7 and 2.6 times the measured."}, "notes": ["BoltzTraP2 interpolated the bands from 1009 irreducible k-points. The sums over the Fermi surface are at 300 K, without spin–orbit coupling. The plasma frequency is Drude's, unscreened. All electrons are taken to have one mean free path λ, which isn't calculated. Correlations that make electrons heavier are left out."], "caution": "The crystal's structure or ground state is in some doubt; see the notes after the results.", "structure": {"cell": {"a": 13.185, "b": 3.81, "c": 6.673, "beta": 117.29}, "sites": [["Pd", "4i", 0.2531, 0, 0.2954], ["Pt", "2a", 0, 0, 0], ["Sn", "4i", 0.0979, 0, 0.4569], ["Sn", "4i", 0.3639, 0, 0.038]], "relaxed_in": "r²SCAN", "starting_structure": "a calculated one from the Alexandria database"}, "values": {"plasma_frequency_eV": 5.18, "rms_fermi_velocity_1e5_m_per_s": 7.67, "resistivity_times_mean_free_path_1e-16_ohm_m2": 15.0, "lowest_plasma_frequency_eV": 4.04, "highest_plasma_frequency_eV": 6.13, "resistivity_times_mean_free_path_along_best_axis_1e-16_ohm_m2": 11.3, "resistivity_times_mean_free_path_along_worst_axis_1e-16_ohm_m2": 22.7}, "ground_state": {"method": "r²SCAN", "program": "dft", "energy_above_hull_meV_per_atom": 52, "magnetic_order": "none"}, "notes_on_the_results": {"notes": ["The plasma frequency is 6.13 eV along b, 5.15 at 21° from c and 4.04 at 18° from [101], with a root mean square of 5.18. On their own k-mesh, these sums have 0.37 states per eV and atom at the Fermi level.", "The resistivity times λ is 11.3 × 10⁻¹⁶ Ω m² along b, 14.8 at 19° from c and 22.7 at 19° from the normal to the bc plane, with a harmonic mean of 15.0.", "The remaining notes are on the crystal's structure and ground state.", "Another structure of this formula, one from Alexandria in space group R-3m, lies 28 meV per atom below the crystal."]}, "run_times": {"this_property": ["r²SCAN single point with band energies, 5 runs (7 atoms, 300 k-points): from 9 s (bands at 137 k-points) to 14 s (bands at 320 k-points) on 16 vCPUs (AMD EPYC), summing to 59 s.", "BoltzTraP2, band interpolation and Boltzmann transport, 3 runs (7 atoms, 6 bands): from 9 s (414 irreducible k-points) to 11 s (1,009 irreducible k-points) on 4 vCPUs (AMD EPYC), summing to 31 s.", "Together these used 18 vCPU-minutes."]}}